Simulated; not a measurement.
{"formula": "Ta2WRu5B2", "space_group": "P4/mbm", "property": "optical response and colour of a metal", "method": {"name": "r²SCAN", "program": "dft", "known_error": "In our tests on 21 metals, its reflectance near 633 nm missed the measured one by 4 percentage points in the median, but by 19 to 28 in copper, TiN and AuAl₂, and in an earlier test by 38 in VN."}, "notes": ["The spectrum is that of independent particles, without local fields or spin–orbit coupling. The free electrons' damping isn't calculated, but taken as 0.1 eV. The transitions between bands are smeared by 0.1 eV, and their lifetimes, which would smooth peaks and dips, are left out.", "A reflectance is a flat surface's at normal incidence, and the colour is that of its mirror reflection in daylight. They and ε are means over polarisations. The film is free-standing and has that mean ε, and the sunlight is AM1.5G. The sphere is far smaller than the wavelength, and a value for a range is a mean over photon energy.", "The lowest plasmon is taken as the first energy at which ε₁ rises through zero with an ε₂ under 2, or under 5 if that zero is sharp."], "caution": "Some of these results are doubtful; see the notes after them.", "values": {"unscreened_plasma_energy_of_free_electrons_eV": 3.53, "least_unscreened_plasma_energy_over_polarisations_eV": 0.85, "polarisation_of_plasmon_and_onset": "along c", "lowest_plasmon_eV": null, "interband_onset_eV": null, "reflectance_percent": {"450 nm": 58, "550 nm": 55, "633 nm": 53, "650 nm": 53}, "permittivity_at_633_nm": {"ε1": 25, "ε2": 25}, "interband_ε2": {"0.5 eV": 6.1, "0.75 eV": 4.1, "1 eV": 9.2, "1.25 eV": 17, "1.5 eV": 22, "2 eV": 25, "3 eV": 33, "5 eV": 15}, "colour_CIELAB": {"L*": 79, "a*": 0, "b*": -3, "C*": 3}, "sunlight_absorbed_by_an_opaque_piece_percent": 45, "daylight_through_a_10_nm_film_percent": 13, "width_of_hyperbolic_range_eV": 0.65, "absorption_of_a_small_sphere_in_water_um2_per_um3": {"400 to 700 nm": 5.6, "700 to 1350 nm": 2.8}, "mean_interband_ε2_from_800_to_2500_nm": 11}, "structure": {"cell": {"a": 9.438, "c": 2.933}, "sites": [["Ta", "4g", 0.1772, 0.6772, 0], ["W", "2a", 0, 0, 0], ["Ru", "2c", 0, 0.5, 0.5], ["Ru", "8j", 0.071, 0.2193, 0.5], ["B", "4g", 0.3793, 0.8793, 0]], "relaxed_in": "r²SCAN", "starting_structure": "a calculated one from the Alexandria database"}, "ground_state": {"method": "r²SCAN", "program": "dft", "energy_above_hull_meV_per_atom": 0, "magnetic_order": "none"}, "notes_on_the_results": {"notes": ["The free electrons' plasma energy is 3.53 eV (0.8 across c and 6.0 along c). The plasmon is given for light polarised along c, where the crystal conducts best. That polarisation's ε₁ first rises through zero at 1.05 eV, but with an ε₂ of 7.4 that is too damped to count as a plasmon. That polarisation has no plasmon up to 24 eV.", "Up to 8 eV, the mean ε₂ of the transitions between bands has a local peak of 34 at 2.8 eV. For light polarised along c, the ε₂ of the transitions between bands is already over 1 at 0.3 eV, the lowest energy that is looked at, so no onset is given.", "Between 0.5 and 5 eV, a small sphere of it in water absorbs with its most prominent peak at 1.01 eV, where its cross-section for each volume is 5.2 μm² per μm³ and ε is −2.8 + 7.5i for the polarisation that absorbs most. By 5 eV that cross-section has risen further, to 34. The sphere's plasmon needs ε₁ near −3.5 and a small ε₂.", "From 0.3 eV, the lowest energy that is looked at, to 0.95 eV the crystal is hyperbolic: ε₁ is negative for one polarisation and positive for another, and in both larger in size than ε₂. The loss matters least at 0.65 eV, where ε is 34 + 6.3i across c and −58 + 15i along c. Its upper end is set by the negative ε₁, and just beyond it ε is −6.8 + 7.5i along c.", "Its free electrons move almost only along one direction. Such a metal often opens a gap by a Peierls distortion, which needs a larger cell or less symmetry than the relaxation allows."]}, "run_times": {"this_property": ["r²SCAN single point with independent-particle optics (20 atoms, 256 k-points, 294 bands, k·p interpolation between the k-points): 8.1 min on 4 vCPUs (Intel Xeon)."]}}